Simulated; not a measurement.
{"formula": "BiMg2VO6", "space_group": "Pnma", "property": "cell", "units": {"volume": "Å³ per atom", "a": "Å", "b": "Å", "c": "Å"}, "notes": ["A calculated cell leaves out zero-point and thermal expansion, unless its method names them.", "The starting structure is a calculated one from the Materials Project, with 40 atoms in the primitive cell.", "The ground states with a U are in PBE+U (U = 2.4 eV on V).", "A method without structure_from relaxed the crystal itself. Its time sums all of its runs on this crystal, with any search of magnetic orders. A method with structure_from starts from that ground state, whose runs its time leaves out, and so does one with relaxed_again_from, which then relaxes the crystal by its own method. Runs on elements and free atoms, which many crystals share, are mostly left out too. Machines differ, so like runs' times can differ severalfold. K-points are counted before symmetry."], "calculated": {"the local density approximation": [{"method": "LDA", "program": "dft", "values": {"volume": 12.63, "a": 11.97, "b": 5.392, "c": 7.829}, "vCPU_hours": 0.26, "longest_run": "LDA single point (40 atoms, 24 k-points, spin-polarised): 46 s on 4 vCPUs (Intel Xeon)"}], "GGAs": [{"method": "BLYP", "program": "dft", "values": {"volume": 14.13, "a": 12.65, "b": 5.554, "c": 8.045}, "vCPU_hours": 0.38, "longest_run": "BLYP single point (40 atoms, 24 k-points, spin-polarised): 36 s on 4 vCPUs (AMD EPYC)"}, {"method": "PBE", "program": "dft", "values": {"volume": 13.71, "a": 12.441, "b": 5.509, "c": 8}, "vCPU_hours": 0.35, "longest_run": "PBE single point (40 atoms, 24 k-points, spin-polarised): 35 s on 4 vCPUs (AMD EPYC)"}, {"method": "PBEsol", "program": "dft", "values": {"volume": 13.15, "a": 12.177, "b": 5.451, "c": 7.926}, "vCPU_hours": 0.34, "longest_run": "PBEsol single point (40 atoms, 24 k-points, spin-polarised): 36 s on 4 vCPUs (AMD EPYC)"}, {"method": "revPBE", "program": "dft", "values": {"volume": 14.18, "a": 12.655, "b": 5.55, "c": 8.075}, "vCPU_hours": 0.3, "longest_run": "revPBE single point (40 atoms, 24 k-points, spin-polarised): 36 s on 4 vCPUs (AMD EPYC)"}, {"method": "RPBE", "program": "dft", "values": {"volume": 14.34, "a": 12.734, "b": 5.563, "c": 8.098}, "vCPU_hours": 0.31, "longest_run": "RPBE single point (40 atoms, 24 k-points, spin-polarised): 36 s on 4 vCPUs (AMD EPYC)"}], "GGAs with dispersion forces": [{"method": "PBE+D3", "program": "dft", "values": {"volume": 13.25, "a": 12.21, "b": 5.472, "c": 7.936}, "vCPU_hours": 0.32, "longest_run": "PBE+D3 single point (40 atoms, 24 k-points, spin-polarised): 36 s on 4 vCPUs (AMD EPYC)"}, {"method": "revPBE+D3", "program": "dft", "values": {"volume": 13.23, "a": 12.172, "b": 5.477, "c": 7.94}, "vCPU_hours": 0.38, "longest_run": "revPBE+D3 single point (40 atoms, 24 k-points, spin-polarised): 36 s on 4 vCPUs (AMD EPYC)"}], "meta-GGAs": [{"method": "r²SCAN", "program": "dft", "values": {"volume": 13.2, "a": 12.247, "b": 5.451, "c": 7.909}, "vCPU_hours": 0.59, "longest_run": "r²SCAN single point with band energies (40 atoms, 24 k-points, bands at 60 k-points): 29 s on 16 vCPUs (Intel Xeon)"}, {"method": "r²SCAN+D3", "program": "dft", "values": {"volume": 13.01, "a": 12.149, "b": 5.434, "c": 7.881}, "vCPU_hours": 0.56, "longest_run": "r²SCAN+D3 single point with band energies (40 atoms, 24 k-points, bands at 60 k-points): 31 s on 16 vCPUs (AMD EPYC)"}, {"method": "r²SCAN+D4", "program": "dft", "values": {"volume": 13.05, "a": 12.175, "b": 5.437, "c": 7.886}, "vCPU_hours": 0.57, "longest_run": "r²SCAN+D4 single point with band energies (40 atoms, 24 k-points, bands at 60 k-points): 28 s on 16 vCPUs (AMD EPYC)"}, {"method": "r²SCAN+rVV10", "program": "dft", "values": {"volume": 13.02, "a": 12.147, "b": 5.437, "c": 7.887}, "vCPU_hours": 0.57, "longest_run": "r²SCAN+rVV10 single point with band energies (40 atoms, 24 k-points, bands at 60 k-points): 30 s on 16 vCPUs (Intel Xeon)"}], "functionals with a Hubbard U": [{"method": "PBE+U", "program": "dft", "values": {"volume": 13.72, "a": 12.451, "b": 5.511, "c": 7.998}, "vCPU_hours": 0.39, "longest_run": "PBE+U single point (40 atoms, 24 k-points, spin-polarised): 41 s on 4 vCPUs (AMD EPYC)"}], "hybrid functionals": [{"method": "B3LYP", "program": "dft", "values": {"volume": 13.63, "a": 12.498, "b": 5.485, "c": 7.951}, "vCPU_hours": 1.5, "longest_run": "B3LYP relaxation (40 atoms, 8 k-points, 8 steps): 2.3 min on 16 vCPUs (AMD EPYC)"}, {"method": "HSE06", "program": "dft", "values": {"volume": 13.27, "a": 12.333, "b": 5.441, "c": 7.909}, "vCPU_hours": 1.4, "longest_run": "HSE06 relaxation (40 atoms, 8 k-points, 6 steps): 77 s on 16 vCPUs (AMD EPYC)"}, {"method": "HSE06+D3", "program": "dft", "values": {"volume": 12.78, "a": 12.079, "b": 5.399, "c": 7.836}, "vCPU_hours": 1.3, "longest_run": "HSE06+D3 relaxation (40 atoms, 8 k-points, 7 steps): 73 s on 16 vCPUs (AMD EPYC)"}, {"method": "HSEsol", "program": "dft", "values": {"volume": 12.87, "a": 12.135, "b": 5.401, "c": 7.857}, "vCPU_hours": 3.9, "longest_run": "HSEsol relaxation (40 atoms, 8 k-points, 8 steps): 7.1 min on 16 vCPUs (AMD EPYC)"}, {"method": "PBE0", "program": "dft", "values": {"volume": 13.25, "a": 12.317, "b": 5.44, "c": 7.908}, "vCPU_hours": 1.4, "longest_run": "PBE0 single point with band energies (40 atoms, 18 k-points, bands at 2 k-points): 91 s on 16 vCPUs (AMD EPYC)"}, {"method": "r²SCAN0", "program": "dft", "values": {"volume": 12.96, "a": 12.202, "b": 5.409, "c": 7.856}, "vCPU_hours": 1.4, "longest_run": "r²SCAN0 relaxation (40 atoms, 8 k-points, 7 steps): 1.8 min on 16 vCPUs (AMD EPYC)"}, {"method": "r²SCANh", "program": "dft", "values": {"volume": 13.1, "a": 12.228, "b": 5.434, "c": 7.887}, "vCPU_hours": 1.3, "longest_run": "r²SCANh relaxation (40 atoms, 8 k-points, 6 steps): 83 s on 16 vCPUs (AMD EPYC)"}]}}